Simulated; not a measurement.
{"series": "H₂O splitting across the bonds of fluorosilicate glass (SiOF) with 7% F", "what_changes": "the bond", "about": "These values are gathered from the members' own records, and the series may have further members that aren't given here. A pair of members is compared in the methods that have both. The methods disagree on it if two put it in opposite orders, each by more than any stated margin, and it's otherwise too close to tell if one is within that margin. Signs are counted likewise. A percentage is null where the mean size is within the margin. Agreement between methods doesn't show that they're right.", "quantities": [{"quantity": "the lowest top over the free gas, in eV", "methods_and_checks": ["Plane-wave PAW DFT in VASP 6.6.1, at Γ, in periodic amorphous cells with no surface, which a learned potential quenched or annealed and DFT relaxed. The learned potential PET-MAD searched the bonds, and r²SCAN+rVV10 repeated a few. The other methods are single points at its structures. A molecule H–Y splits across a bond M–X, to give M–Y and X–H. It reacts, with no second one to help it, and energies have no zero-point term. A top is a path's highest saddle, and its barrier counts from the lowest minimum found before it, inside the film. A lowest value is among the few bonds that DFT repeated, and a typical one is a mean over about three near the potential's median. Energies over the free gas include the strain of making room in a cell of fixed volume, which a surface would spare, and which can outweigh the bonds' own energies in a dense film or for a large molecule. At a metal, Y usually ends among several cations, of which M is only one and needn't be the nearest, so a film's different bonds can give much the same products. In a silicate X may have no second Si, so that the reaction there cuts no bridge between two Si. These reactions missed our thin check against measurements: the lowest energies of reaction were about 1.1 eV (530%) too low, the measured ones lay between our lowest and typical ones, and one of three orders was wrong. In small molecules all four functionals put such tops about 0.2 eV (15%) under CCSD(T)'s, so their agreement doesn't bound the error. A typical value is also unsure by about 0.2 eV (11 to 27%), from the choice of bonds. In films with a metal, a harder search moved values by up to 0.4 eV (about half their size), and a large molecule's typical ones by far more."], "members": [{"member": "Si–F", "r²SCAN+rVV10": 0.62, "r²SCAN": 0.82, "rev-vdW-DF2": 0.62, "PBE0-D3(BJ)": 0.78}, {"member": "Si–O", "r²SCAN+rVV10": 0.47, "r²SCAN": 0.65, "rev-vdW-DF2": 0.4, "PBE0-D3(BJ)": 0.55}], "agreement": {"margin": 0.1, "all methods": {"on_each_member's_sign": {"agree": 2, "disagree": 0}, "on_each_pair's_order": {"agree": 1, "disagree": 0}}, "r²SCAN against r²SCAN+rVV10": {"on_each_member's_sign": {"agree": 2, "disagree": 0}, "on_each_pair's_order": {"agree": 1, "disagree": 0}, "mean_difference": 0.19, "mean_absolute_difference_as_percent_of_the_mean_size": 34.9, "mean_absolute_difference_in_changes_between_members_as_percent_of_their_mean_size": 13.3}, "rev-vdW-DF2 against r²SCAN+rVV10": {"on_each_member's_sign": {"agree": 2, "disagree": 0}, "on_each_pair's_order": {"agree": 1, "disagree": 0}, "mean_difference": -0.035, "mean_absolute_difference_as_percent_of_the_mean_size": 6.4, "mean_absolute_difference_in_changes_between_members_as_percent_of_their_mean_size": 46.7}, "PBE0-D3(BJ) against r²SCAN+rVV10": {"on_each_member's_sign": {"agree": 2, "disagree": 0}, "on_each_pair's_order": {"agree": 1, "disagree": 0}, "mean_difference": 0.12, "mean_absolute_difference_as_percent_of_the_mean_size": 22.0, "mean_absolute_difference_in_changes_between_members_as_percent_of_their_mean_size": 53.3}}}, {"quantity": "the barrier at the bond with the lowest top, in eV", "methods_and_checks": ["Plane-wave PAW DFT in VASP 6.6.1, at Γ, in periodic amorphous cells with no surface, which a learned potential quenched or annealed and DFT relaxed. The learned potential PET-MAD searched the bonds, and r²SCAN+rVV10 repeated a few. The other methods are single points at its structures. A molecule H–Y splits across a bond M–X, to give M–Y and X–H. It reacts, with no second one to help it, and energies have no zero-point term. A top is a path's highest saddle, and its barrier counts from the lowest minimum found before it, inside the film. A lowest value is among the few bonds that DFT repeated, and a typical one is a mean over about three near the potential's median. Energies over the free gas include the strain of making room in a cell of fixed volume, which a surface would spare, and which can outweigh the bonds' own energies in a dense film or for a large molecule. At a metal, Y usually ends among several cations, of which M is only one and needn't be the nearest, so a film's different bonds can give much the same products. In a silicate X may have no second Si, so that the reaction there cuts no bridge between two Si. These reactions missed our thin check against measurements: the lowest energies of reaction were about 1.1 eV (530%) too low, the measured ones lay between our lowest and typical ones, and one of three orders was wrong. In small molecules all four functionals put such tops about 0.2 eV (15%) under CCSD(T)'s, so their agreement doesn't bound the error. A typical value is also unsure by about 0.2 eV (11 to 27%), from the choice of bonds. In films with a metal, a harder search moved values by up to 0.4 eV (about half their size), and a large molecule's typical ones by far more."], "members": [{"member": "Si–F", "r²SCAN+rVV10": 1.16, "r²SCAN": 1.19, "rev-vdW-DF2": 1.1, "PBE0-D3(BJ)": 1.22}, {"member": "Si–O", "r²SCAN+rVV10": 0.89, "r²SCAN": 0.87, "rev-vdW-DF2": 0.69, "PBE0-D3(BJ)": 0.87}], "agreement": {"margin": 0.1, "all methods": {"on_each_member's_sign": {"agree": 2, "disagree": 0}, "on_each_pair's_order": {"agree": 1, "disagree": 0}}, "r²SCAN against r²SCAN+rVV10": {"on_each_member's_sign": {"agree": 2, "disagree": 0}, "on_each_pair's_order": {"agree": 1, "disagree": 0}, "mean_difference": 0.005, "mean_absolute_difference_as_percent_of_the_mean_size": 2.4, "mean_absolute_difference_in_changes_between_members_as_percent_of_their_mean_size": 18.5}, "rev-vdW-DF2 against r²SCAN+rVV10": {"on_each_member's_sign": {"agree": 2, "disagree": 0}, "on_each_pair's_order": {"agree": 1, "disagree": 0}, "mean_difference": -0.13, "mean_absolute_difference_as_percent_of_the_mean_size": 12.7, "mean_absolute_difference_in_changes_between_members_as_percent_of_their_mean_size": 51.9}, "PBE0-D3(BJ) against r²SCAN+rVV10": {"on_each_member's_sign": {"agree": 2, "disagree": 0}, "on_each_pair's_order": {"agree": 1, "disagree": 0}, "mean_difference": 0.02, "mean_absolute_difference_as_percent_of_the_mean_size": 3.9, "mean_absolute_difference_in_changes_between_members_as_percent_of_their_mean_size": 29.6}}}, {"quantity": "the lowest energy of reaction, in eV", "methods_and_checks": ["Plane-wave PAW DFT in VASP 6.6.1, at Γ, in periodic amorphous cells with no surface, which a learned potential quenched or annealed and DFT relaxed. The learned potential PET-MAD searched the bonds, and r²SCAN+rVV10 repeated a few. The other methods are single points at its structures. A molecule H–Y splits across a bond M–X, to give M–Y and X–H. It reacts, with no second one to help it, and energies have no zero-point term. A top is a path's highest saddle, and its barrier counts from the lowest minimum found before it, inside the film. A lowest value is among the few bonds that DFT repeated, and a typical one is a mean over about three near the potential's median. Energies over the free gas include the strain of making room in a cell of fixed volume, which a surface would spare, and which can outweigh the bonds' own energies in a dense film or for a large molecule. At a metal, Y usually ends among several cations, of which M is only one and needn't be the nearest, so a film's different bonds can give much the same products. In a silicate X may have no second Si, so that the reaction there cuts no bridge between two Si. These reactions missed our thin check against measurements: the lowest energies of reaction were about 1.1 eV (530%) too low, the measured ones lay between our lowest and typical ones, and one of three orders was wrong. In small molecules all four functionals put such tops about 0.2 eV (15%) under CCSD(T)'s, so their agreement doesn't bound the error. A typical value is also unsure by about 0.2 eV (11 to 27%), from the choice of bonds. In films with a metal, a harder search moved values by up to 0.4 eV (about half their size), and a large molecule's typical ones by far more."], "members": [{"member": "Si–F", "r²SCAN+rVV10": 0.25, "r²SCAN": 0.29, "rev-vdW-DF2": 0.21, "PBE0-D3(BJ)": 0.22}, {"member": "Si–O", "r²SCAN+rVV10": -0.46, "r²SCAN": -0.28, "rev-vdW-DF2": -0.42, "PBE0-D3(BJ)": -0.37}], "agreement": {"margin": 0.1, "all methods": {"on_each_member's_sign": {"agree": 2, "disagree": 0}, "on_each_pair's_order": {"agree": 1, "disagree": 0}}, "r²SCAN against r²SCAN+rVV10": {"on_each_member's_sign": {"agree": 2, "disagree": 0}, "on_each_pair's_order": {"agree": 1, "disagree": 0}, "mean_difference": 0.11, "mean_absolute_difference_as_percent_of_the_mean_size": 31.0, "mean_absolute_difference_in_changes_between_members_as_percent_of_their_mean_size": 19.7}, "rev-vdW-DF2 against r²SCAN+rVV10": {"on_each_member's_sign": {"agree": 2, "disagree": 0}, "on_each_pair's_order": {"agree": 1, "disagree": 0}, "mean_difference": 0.0, "mean_absolute_difference_as_percent_of_the_mean_size": 11.3, "mean_absolute_difference_in_changes_between_members_as_percent_of_their_mean_size": 11.3}, "PBE0-D3(BJ) against r²SCAN+rVV10": {"on_each_member's_sign": {"agree": 2, "disagree": 0}, "on_each_pair's_order": {"agree": 1, "disagree": 0}, "mean_difference": 0.03, "mean_absolute_difference_as_percent_of_the_mean_size": 16.9, "mean_absolute_difference_in_changes_between_members_as_percent_of_their_mean_size": 16.9}}}, {"quantity": "a typical top over the free gas, in eV", "methods_and_checks": ["Plane-wave PAW DFT in VASP 6.6.1, at Γ, in periodic amorphous cells with no surface, which a learned potential quenched or annealed and DFT relaxed. The learned potential PET-MAD searched the bonds, and r²SCAN+rVV10 repeated a few. The other methods are single points at its structures. A molecule H–Y splits across a bond M–X, to give M–Y and X–H. It reacts, with no second one to help it, and energies have no zero-point term. A top is a path's highest saddle, and its barrier counts from the lowest minimum found before it, inside the film. A lowest value is among the few bonds that DFT repeated, and a typical one is a mean over about three near the potential's median. Energies over the free gas include the strain of making room in a cell of fixed volume, which a surface would spare, and which can outweigh the bonds' own energies in a dense film or for a large molecule. At a metal, Y usually ends among several cations, of which M is only one and needn't be the nearest, so a film's different bonds can give much the same products. In a silicate X may have no second Si, so that the reaction there cuts no bridge between two Si. These reactions missed our thin check against measurements: the lowest energies of reaction were about 1.1 eV (530%) too low, the measured ones lay between our lowest and typical ones, and one of three orders was wrong. In small molecules all four functionals put such tops about 0.2 eV (15%) under CCSD(T)'s, so their agreement doesn't bound the error. A typical value is also unsure by about 0.2 eV (11 to 27%), from the choice of bonds. In films with a metal, a harder search moved values by up to 0.4 eV (about half their size), and a large molecule's typical ones by far more."], "members": [{"member": "Si–F", "note": "It's over 3 bonds.", "r²SCAN+rVV10": 0.87, "r²SCAN": 1.07, "rev-vdW-DF2": 0.87, "PBE0-D3(BJ)": 1.02}, {"member": "Si–O", "note": "It's over 3 bonds.", "r²SCAN+rVV10": 1.28, "r²SCAN": 1.49, "rev-vdW-DF2": 1.33, "PBE0-D3(BJ)": 1.42}], "agreement": {"margin": 0.1, "all methods": {"on_each_member's_sign": {"agree": 2, "disagree": 0}, "on_each_pair's_order": {"agree": 1, "disagree": 0}}, "r²SCAN against r²SCAN+rVV10": {"on_each_member's_sign": {"agree": 2, "disagree": 0}, "on_each_pair's_order": {"agree": 1, "disagree": 0}, "mean_difference": 0.205, "mean_absolute_difference_as_percent_of_the_mean_size": 19.1, "mean_absolute_difference_in_changes_between_members_as_percent_of_their_mean_size": 2.4}, "rev-vdW-DF2 against r²SCAN+rVV10": {"on_each_member's_sign": {"agree": 2, "disagree": 0}, "on_each_pair's_order": {"agree": 1, "disagree": 0}, "mean_difference": 0.025, "mean_absolute_difference_as_percent_of_the_mean_size": 2.3, "mean_absolute_difference_in_changes_between_members_as_percent_of_their_mean_size": 12.2}, "PBE0-D3(BJ) against r²SCAN+rVV10": {"on_each_member's_sign": {"agree": 2, "disagree": 0}, "on_each_pair's_order": {"agree": 1, "disagree": 0}, "mean_difference": 0.145, "mean_absolute_difference_as_percent_of_the_mean_size": 13.5, "mean_absolute_difference_in_changes_between_members_as_percent_of_their_mean_size": 2.4}}}, {"quantity": "a typical barrier, in eV", "methods_and_checks": ["Plane-wave PAW DFT in VASP 6.6.1, at Γ, in periodic amorphous cells with no surface, which a learned potential quenched or annealed and DFT relaxed. The learned potential PET-MAD searched the bonds, and r²SCAN+rVV10 repeated a few. The other methods are single points at its structures. A molecule H–Y splits across a bond M–X, to give M–Y and X–H. It reacts, with no second one to help it, and energies have no zero-point term. A top is a path's highest saddle, and its barrier counts from the lowest minimum found before it, inside the film. A lowest value is among the few bonds that DFT repeated, and a typical one is a mean over about three near the potential's median. Energies over the free gas include the strain of making room in a cell of fixed volume, which a surface would spare, and which can outweigh the bonds' own energies in a dense film or for a large molecule. At a metal, Y usually ends among several cations, of which M is only one and needn't be the nearest, so a film's different bonds can give much the same products. In a silicate X may have no second Si, so that the reaction there cuts no bridge between two Si. These reactions missed our thin check against measurements: the lowest energies of reaction were about 1.1 eV (530%) too low, the measured ones lay between our lowest and typical ones, and one of three orders was wrong. In small molecules all four functionals put such tops about 0.2 eV (15%) under CCSD(T)'s, so their agreement doesn't bound the error. A typical value is also unsure by about 0.2 eV (11 to 27%), from the choice of bonds. In films with a metal, a harder search moved values by up to 0.4 eV (about half their size), and a large molecule's typical ones by far more."], "members": [{"member": "Si–F", "note": "It's over 3 bonds.", "r²SCAN+rVV10": 1.36, "r²SCAN": 1.38, "rev-vdW-DF2": 1.27, "PBE0-D3(BJ)": 1.42}, {"member": "Si–O", "note": "It's over 3 bonds.", "r²SCAN+rVV10": 1.52, "r²SCAN": 1.54, "rev-vdW-DF2": 1.46, "PBE0-D3(BJ)": 1.56}], "agreement": {"margin": 0.1, "all methods": {"on_each_member's_sign": {"agree": 2, "disagree": 0}, "on_each_pair's_order": {"agree": 1, "disagree": 0}}, "r²SCAN against r²SCAN+rVV10": {"on_each_member's_sign": {"agree": 2, "disagree": 0}, "on_each_pair's_order": {"agree": 1, "disagree": 0}, "mean_difference": 0.02, "mean_absolute_difference_as_percent_of_the_mean_size": 1.4, "mean_absolute_difference_in_changes_between_members_as_percent_of_their_mean_size": 0.0}, "rev-vdW-DF2 against r²SCAN+rVV10": {"on_each_member's_sign": {"agree": 2, "disagree": 0}, "on_each_pair's_order": {"agree": 1, "disagree": 0}, "mean_difference": -0.075, "mean_absolute_difference_as_percent_of_the_mean_size": 5.2, "mean_absolute_difference_in_changes_between_members_as_percent_of_their_mean_size": 18.8}, "PBE0-D3(BJ) against r²SCAN+rVV10": {"on_each_member's_sign": {"agree": 2, "disagree": 0}, "on_each_pair's_order": {"agree": 1, "disagree": 0}, "mean_difference": 0.05, "mean_absolute_difference_as_percent_of_the_mean_size": 3.5, "mean_absolute_difference_in_changes_between_members_as_percent_of_their_mean_size": 12.5}}}, {"quantity": "a typical energy of reaction, in eV", "methods_and_checks": ["Plane-wave PAW DFT in VASP 6.6.1, at Γ, in periodic amorphous cells with no surface, which a learned potential quenched or annealed and DFT relaxed. The learned potential PET-MAD searched the bonds, and r²SCAN+rVV10 repeated a few. The other methods are single points at its structures. A molecule H–Y splits across a bond M–X, to give M–Y and X–H. It reacts, with no second one to help it, and energies have no zero-point term. A top is a path's highest saddle, and its barrier counts from the lowest minimum found before it, inside the film. A lowest value is among the few bonds that DFT repeated, and a typical one is a mean over about three near the potential's median. Energies over the free gas include the strain of making room in a cell of fixed volume, which a surface would spare, and which can outweigh the bonds' own energies in a dense film or for a large molecule. At a metal, Y usually ends among several cations, of which M is only one and needn't be the nearest, so a film's different bonds can give much the same products. In a silicate X may have no second Si, so that the reaction there cuts no bridge between two Si. These reactions missed our thin check against measurements: the lowest energies of reaction were about 1.1 eV (530%) too low, the measured ones lay between our lowest and typical ones, and one of three orders was wrong. In small molecules all four functionals put such tops about 0.2 eV (15%) under CCSD(T)'s, so their agreement doesn't bound the error. A typical value is also unsure by about 0.2 eV (11 to 27%), from the choice of bonds. In films with a metal, a harder search moved values by up to 0.4 eV (about half their size), and a large molecule's typical ones by far more."], "members": [{"member": "Si–F", "note": "It's over 3 bonds.", "r²SCAN+rVV10": 0.31, "r²SCAN": 0.36, "rev-vdW-DF2": 0.28, "PBE0-D3(BJ)": 0.28}, {"member": "Si–O", "note": "It's over 3 bonds.", "r²SCAN+rVV10": 0.28, "r²SCAN": 0.5, "rev-vdW-DF2": 0.39, "PBE0-D3(BJ)": 0.41}], "agreement": {"margin": 0.1, "all methods": {"on_each_member's_sign": {"agree": 2, "disagree": 0}, "on_each_pair's_order": {"agree": 0, "disagree": 0, "too_close_to_tell": 1}}, "r²SCAN against r²SCAN+rVV10": {"on_each_member's_sign": {"agree": 2, "disagree": 0}, "on_each_pair's_order": {"agree": 0, "disagree": 0, "too_close_to_tell": 1}, "mean_difference": 0.135, "mean_absolute_difference_as_percent_of_the_mean_size": 45.8, "mean_absolute_difference_in_changes_between_members_as_percent_of_their_mean_size": null}, "rev-vdW-DF2 against r²SCAN+rVV10": {"on_each_member's_sign": {"agree": 2, "disagree": 0}, "on_each_pair's_order": {"agree": 0, "disagree": 0, "too_close_to_tell": 1}, "mean_difference": 0.04, "mean_absolute_difference_as_percent_of_the_mean_size": 23.7, "mean_absolute_difference_in_changes_between_members_as_percent_of_their_mean_size": null}, "PBE0-D3(BJ) against r²SCAN+rVV10": {"on_each_member's_sign": {"agree": 2, "disagree": 0}, "on_each_pair's_order": {"agree": 0, "disagree": 0, "too_close_to_tell": 1}, "mean_difference": 0.05, "mean_absolute_difference_as_percent_of_the_mean_size": 27.1, "mean_absolute_difference_in_changes_between_members_as_percent_of_their_mean_size": null}}}]}